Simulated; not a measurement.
{"material": "amorphous Zr₉₀Al₁₀ oxynitride with 25% N", "nominal_atomic_percent": {"Al": 3.66, "N": 15.85, "O": 47.56, "Zr": 32.93}, "how_its_cells_were_made": "The learned potential PET-MAD-S 1.6 cooled 6 melts of about 99 atoms (starting temperature 3800 to 4100 K) at 84 to 760 K/ps, with its pressure corrected to DFT's, to 45% of their starting temperature, and then to 300 K in a few ps. VASP, in r²SCAN+rVV10 without spin, then relaxed each glass's atoms and volume at 0 K. Springs kept the hot anions from pairing. So fast a quench leaves more disorder than a real glass has, and the composition may really crystallise or unmix.", "cell": "Number 5 of 6. One cell's values scatter about the glass's.", "atoms_in_the_cell": {"Al": 4, "N": 16, "O": 48, "Zr": 33}, "structure": {"method": "A learned potential's quench, last relaxed in r²SCAN+rVV10 by our DFT code.", "cubic_cell_side_angstrom": 10.75, "positions_angstrom": {"Al": [[1.8, 1.04, 2.67], [0.38, 7.51, 3.45], [2.05, 6.37, 10.54], [10.31, 8.2, 5.86]], "N": [[2.61, 5.73, 6.39], [1.17, 8.51, 4.82], [2.62, 5.42, 9.09], [8.88, 1.84, 4.51], [5.7, 9.55, 1.17], [9.11, 1.48, 1.73], [0.32, 9.13, 7.53], [10.72, 6.39, 6.78], [7.97, 10.23, 10.46], [3.68, 0.8, 2.43], [2.68, 0.04, 7.8], [8.68, 9.45, 2.46], [0.92, 0.89, 4.33], [9.2, 1.77, 9.37], [7.01, 3.88, 2.85], [0.02, 10.4, 9.96]], "O": [[1.91, 3.42, 4.34], [3.23, 9.1, 0.34], [1.09, 5.27, 0.88], [6.14, 8.48, 7.81], [10.04, 3.78, 7.04], [7.38, 6.45, 4.99], [6.12, 6.58, 2.64], [0.95, 7.66, 10.04], [6.79, 2.03, 7.27], [3.45, 10.42, 5.33], [9.01, 7.66, 10.29], [7.28, 3.94, 5.64], [4.01, 2.42, 9.93], [3.94, 8.38, 3.31], [4.25, 3.02, 7.36], [6.17, 7.1, 0.08], [9.66, 7.2, 4.4], [6.55, 8.94, 4.32], [3.9, 5.35, 3.96], [5.72, 4.09, 0.7], [7.1, 3.33, 9.38], [3.59, 3.61, 1.67], [9.97, 4.26, 4.33], [6.3, 0.94, 3.36], [2.28, 0.68, 10.35], [1.82, 3.13, 6.82], [8.03, 5.18, 7.81], [0.54, 10.69, 1.85], [5.38, 10.57, 9.23], [8.7, 7.81, 6.96], [1.52, 6.21, 3.43], [5.08, 3.02, 4.47], [1.08, 2.57, 1.9], [3.5, 6.22, 0.77], [8.85, 4.44, 0.4], [4.12, 8.01, 6.14], [8.65, 6.25, 2.08], [5.25, 5.28, 8.93], [9.27, 9.7, 5.3], [0.94, 2.84, 9.44], [6.0, 1.48, 0.66], [7.91, 10.54, 7.73], [5.88, 10.74, 5.89], [0.04, 7.75, 1.76], [0.19, 1.09, 6.82], [5.17, 5.29, 6.28], [10.43, 5.49, 9.3], [3.49, 8.3, 8.59]], "Zr": [[10.07, 6.15, 0.57], [4.06, 4.37, 10.34], [7.37, 9.2, 6.27], [1.12, 4.9, 7.7], [9.89, 9.31, 0.71], [9.81, 0.19, 3.58], [5.99, 5.13, 4.31], [0.19, 2.66, 5.4], [4.17, 0.28, 0.44], [6.57, 8.9, 9.89], [7.87, 7.7, 3.37], [7.1, 1.29, 9.23], [2.9, 7.13, 4.78], [9.84, 0.14, 8.15], [0.14, 1.55, 0.17], [4.42, 9.76, 7.26], [2.62, 2.0, 8.52], [9.1, 3.82, 9.05], [5.28, 2.65, 2.27], [2.05, 4.41, 2.59], [4.03, 6.5, 7.74], [4.82, 10.21, 3.91], [7.02, 5.47, 1.05], [1.49, 10.34, 5.93], [3.46, 3.91, 5.69], [10.11, 7.46, 8.43], [6.9, 1.93, 5.21], [6.27, 4.03, 7.57], [9.02, 5.45, 5.94], [4.56, 7.86, 1.46], [8.93, 3.23, 2.8], [7.36, 0.14, 1.59], [1.93, 9.53, 9.41]]}}, "density": {"method": "The volume that VASP's r²SCAN+rVV10 gave after the learned potential's quench.", "known_error": "It was 4% from the measured density (root mean square) in 45 oxide glasses and dense films.", "g_per_cm3": 5.49}, "thermal_conductivity": {"method": "Calculated by the harmonic theory of Allen and Feldman, in r²SCAN+rVV10 without spin, by our plane-wave PAW DFT code. That relaxed the cell's atoms again at its volume, to 0.003 eV/Å, and found its force constants by perturbation theory, at 500 eV and Γ. They were interpolated to 4×4×4 wavevectors, with the long-ranged forces of the Born charges. A mode's diffusivity sums its couplings to the others by the heat flux, and we gave that sum's delta function a Gaussian's standard deviation of 1.2 meV, which is four spacings of the lower half of the modes. The modes have Bose–Einstein statistics, and the structure is frozen at every temperature. Anharmonicity, the long free paths of sound waves, any electrons' heat and a film's interfaces are left out.", "known_error": "It usually reads low, and it failed its check on films. For about 55 bulk oxide glasses at room temperature, it gave a median 0.8 of the measured value, and 0.65 to 1.1 for eight in ten. About a quarter of those were measured as diffusivities, which we multiplied by our own heat capacities. For 19 oxide and nitride films the median was 0.8 too, but that range was 0.5 to 1.6, and it predicted the changes between one laboratory's films no better than assuming none. In–Zn and In–Ga–Zn oxides read 0.45 to 0.75, and no oxide of Hf or Zr could be checked. Other temperatures are nearly unchecked, and the cold values can be much lower still, as Si₃N₄'s was at 100 K.", "at_300_k_w_per_m_k": 1.04, "along_x_y_and_z_at_300_k_w_per_m_k": [1.05, 0.998, 1.07], "by_temperature_w_per_m_k": {"100 K": 0.48, "150 K": 0.697, "200 K": 0.853, "250 K": 0.962, "300 K": 1.04, "400 K": 1.13, "500 K": 1.18, "600 K": 1.22}}, "dielectric_response": {"method": "Perturbation theory in r²SCAN+rVV10 by our DFT code, on a shifted 2×2×2 mesh, with the ions' part from the harmonic modes at Γ. One soft mode can dominate that part in a cell.", "known_error": "These weren't themselves checked against measurements. In 356 oxide cells both constants were a median 2% above those of a method in VASP, whose static constant erred by about 25% against measured oxides. That one was 1.6 to 1.8 times too high for five of nine films with much La or Zr, and only 0.4 to 0.6 of the four highest measured constants, those of Nb₂O₅, SrTa₂O₆, LaLuO₃ and a bismuth borate.", "electronic_dielectric_constant": 5.5, "static_dielectric_constant": 24.2, "mean_born_charges_e": {"Al": 2.92, "N": -3.22, "O": -2.64, "Zr": 5.05}}, "notes_on_the_results": {"remarks": ["2 of the 6 melts showed Bragg peaks at first, and ended amorphous only when cooled again, faster."]}, "run_times": ["r²SCAN+rVV10 relaxation, perturbation theory with a field and Allen–Feldman sums in our DFT code (101 atoms): 450 s on 16 vCPUs (AMD EPYC)."]}